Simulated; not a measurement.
{"formula": "Sc2MgN", "space_group": "P6_3/mmc", "property": "relaxed structure and formation energy", "method": {"name": "r²SCAN", "program": "dft", "known_error": "On compounds other than oxides and halides in our tests, it missed measured formation enthalpies by 0.06 eV per atom and volumes by 1.6% on average. Its competing phases and elements may have used any of our builds. Put on one zero, their energies agreed within 0.13 meV per atom in nine of ten, but about one magnetic run in fifty ended in another state."}, "notes": ["A learned potential took the relaxation's first steps, and DFT finished it. No distortion of lower symmetry was looked for, except any that an order of spins or orbitals brings, so the crystal may be unstable against one.", "The hull is built from a list of measured and predicted phases of these elements, in the same method. Most of those were relaxed by a learned potential and then loosely by DFT, which in a few left the potential's cell as it was.", "In our tests the cohesive energies of 22 transition metals missed by 0.4 eV per atom on average, and a compound carries its elements' errors in proportion.", "The states at the Fermi level are averaged over about 0.1 eV.", "The formation energy is relative to hcp Sc (ferromagnetic in r²SCAN, unlike the real metal; the moments lower that metal by about 40 meV per Sc atom), hcp Mg and N₂ molecules.", "Our list of phases has no other structure of this formula, so none was compared."], "caution": "Some of these results are doubtful; see the notes after them.", "values": {"formation_energy_eV_per_atom": -1.069, "energy_above_hull_meV_per_atom": 48, "cohesive_energy_eV_per_atom": 4.71, "band_gap_eV": 0.0, "states_at_fermi_level_per_eV_per_atom": 0.51, "unenhanced_sommerfeld_coefficient_mJ_per_K2_per_mol_of_atoms": 1.2, "density_g_per_cm3": 2.99, "volume_Å3_per_atom": 17.83, "magnetic_order": "antiferromagnetic", "kind_of_order_is_decided_in_this_method": true, "net_moment_μB_per_formula_unit": 0.0, "dimensions_of_bonding": 3, "is_polar": false, "nearest_neighbours_Å": {"Sc–N": 2.22, "Mg–Mg": 3.22}, "neighbours": {"Sc": "3 N at 2.22 Å, 9 Sc (3 at 3.05 and 6 at 3.22 Å) and 3 Mg at 3.34 Å", "Mg": "6 Mg at 3.22 Å and 6 Sc at 3.34 Å [anticuboctahedron]", "N": "6 Sc at 2.22 Å [NSc₆ octahedron, angles 87 to 93°]"}, "lowest_mixture_of_other_formulas": [{"formula": "Sc6N5", "space_group": "C2/m", "share_of_atoms": 0.55, "formation_energy_eV_per_atom": -2.002, "structure_is_from": "Alexandria"}, {"formula": "ScMg", "space_group": "Pm-3m", "share_of_atoms": 0.35, "formation_energy_eV_per_atom": -0.039, "structure_is_from": "the Materials Project"}, {"formula": "ScMg3", "space_group": "P6_3/mmc", "share_of_atoms": 0.1, "formation_energy_eV_per_atom": -0.033, "structure_is_from": "the Materials Project"}], "energy_above_that_mixture_meV_per_atom": 48}, "structure": {"cell": {"a": 3.217, "c": 15.913}, "sites": [["Sc", "4f", "1/3", "2/3", 0.5759], ["Mg", "2c", "1/3", "2/3", 0.25], ["N", "2a", 0, 0, 0]], "relaxed_in": "r²SCAN", "before_relaxation": {"source": "a calculated one, made by putting other elements into a structure from the Materials Project or the Crystallography Open Database and relaxing it with the learned potential PET-OMat", "space_group": "P6_3/mmc", "cell": {"a": 3.245, "c": 15.688}, "sites": [["Sc", "4f", "1/3", "2/3", 0.5766], ["Mg", "2c", "1/3", "2/3", 0.25], ["N", "2a", 0, 0, 0]]}}, "notes_on_the_results": {"notes": ["Through its 3 N, Sc shares edges with 3 Sc, and corners with 9 Sc (Sc–N–Sc 93 to 180°). That count leaves out Mg.", "DFT often gives a metal weak moments that the real one lacks, so this one's may not be real."]}, "run_times": {"relaxation_and_ground_state": ["r²SCAN single point, 13 runs: from 9 s (8 atoms, 363 k-points, light settings) to 71 s (8 atoms, 363 k-points, spin-polarised, light settings) on 4 vCPUs, summing to 6.9 min.", "r²SCAN single point, 2 runs (spin-polarised): 19 s (8 atoms, 900 k-points) and 92 s (32 atoms, 108 k-points, light settings) on 16 vCPUs (AMD EPYC).", "r²SCAN relaxation (8 atoms, 432 k-points, spin-polarised, 6 steps): 24 s on 4 vCPUs (AMD EPYC 9R45).", "r²SCAN relaxation, 4 runs (8 atoms, spin-polarised): from 14 s (432 k-points, 5 steps) to 74 s (900 k-points, 4 steps) on 16 vCPUs, summing to 2.2 min.", "r²SCAN single point with band energies (8 atoms, 900 k-points, bands at 221 k-points, spin-polarised): 20 s on 16 vCPUs (AMD EPYC).", "Together these used 99 vCPU-minutes."]}}